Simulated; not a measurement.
{"material": "amorphous Si₀.₇Hf₀.₃O₁.₇₁N₀.₁₉ on GaN", "family": "amorphous insulators on GaN and silicon carbide", "design": {"channel": "GaN", "host": "Si", "guest": "Hf", "share": 0.3, "nitrogen": 0.1}, "what": "one periodic stack of amorphous Si₀.₇Hf₀.₃O₁.₇₁N₀.₁₉ and GaN(0001), with two interfaces", "formula": "Ga120Hf12H18N128O77Si28", "method": "Quenched from the melt with the learned potential PET-MAD, and partly relaxed in r²SCAN with the channel's inner planes held. The barriers use this stack's line-up, HSE06 edges for the channel, and dielectric-dependent PBE0 edges for the vibrating glass. The channel is two mirrored halves, whose backs are capped with hydrogen and face each other across a gap.", "check_against_measurements": {"summary": "Barriers for holes were compared with 18 photoemission values from three groups, mostly of simple oxides on GaN. A change of insulator within one group's values was 0.63 eV off, against 1.03 eV for predicting no change, but among the metal oxides alone it was hardly better than predicting no change. Barriers for electrons failed the same check (1.6 eV off, no better than no change), and oxynitrides, the interface's own dipole and the other properties are unchecked.", "properties": {"barrier for holes": {"bar": "missed, with an error in a change of 0.63 eV, where 0.5 was allowed and predicting no change gives 1.03", "least_change_taken_as_resolved": "0.65 eV"}}, "failed": {"barrier for electrons": "an error in a change of 1.63 eV, against a bar of 0.50 and 1.60 for predicting no change"}}, "known_limit": "Against 12 measured cases on GaN and SiC, ten of this method's conduction edges were within about 0.8 eV, as often high as low. MgO's was about 3 eV too low, and that of an oxide of Al and Ti 1.5 eV too high. So a change in the barrier for electrons between insulators was no better than predicting none.", "caveats": ["By our own rule, a cell is partly crystallised if its cations' strongest Bragg peak is over half a perfect crystal's. Glassy ones have 0.15 to 0.4 of it, and some lie between.", "The hybrid's gaps of these glasses can miss those of real films by about 2 eV either way. Silica's is 9.9 eV against a measured 8.9 (Afanas'ev and Stesmans, 2000), and MgO's barriers on GaN are 2.3 eV for holes and 0.1 for electrons, against a measured 1.2 and 2.8 (Supardan and colleagues, 2019)."], "against_photoemission": "This very pair wasn't compared. In the check's SiO₂ on GaN, the barrier for holes is within 0.1 eV of the median of 2 series of measurements (whose values span 1.2 eV). Nitrogen moves the valence edge, and this design may miss by another amount.", "quench_ps": 13.8, "partly_crystallised": false, "strongest_bragg_peak_of_the_cations": 0.207, "barriers_ev": {"electrons": 3.326, "holes": 1.111}, "r2scan_gap_at_one_k_point_ev": 0.628, "largest_force_left_ev_angstrom": 0.111, "structure_from_learned_potential": {"lattice_angstrom": [[9.567, 5.524, 0.0], [-9.567, 5.524, 0.0], [0.0, 0.0, 46.806]], "sites_fractional": [["Ga", 0.9868, 0.4922, 0.5975], ["Ga", 0.1519, 0.8166, 0.6015], ["Ga", 0.9928, 0.9952, 0.5979], ["Ga", 0.1556, 0.3254, 0.5991], ["Ga", 0.3287, 0.6664, 0.6009], ["Ga", 0.3197, 0.1629, 0.5989], ["Ga", 0.4928, 0.4945, 0.5929], ["Ga", 0.6606, 0.8351, 0.6011], ["Ga", 0.4954, 0.9982, 0.5998], ["Ga", 0.6527, 0.3264, 0.6006], ["Ga", 0.8257, 0.6677, 0.6021], ["Ga", 0.8265, 0.1632, 0.5931], ["N", 0.1593, 0.6571, 0.5856], ["N", 0.3218, 0.9916, 0.5885], ["N", 0.1566, 0.1643, 0.5838], ["N", 0.3242, 0.4948, 0.5874], ["N", 0.4933, 0.8301, 0.5857], ["N", 0.4903, 0.3279, 0.5841], ["N", 0.6586, 0.6661, 0.5868], ["N", 0.8269, 0.994, 0.5841], ["N", 0.6582, 0.1665, 0.5841], ["N", 0.8209, 0.4977, 0.5871], ["N", 0.9933, 0.8271, 0.5862], ["N", 0.9963, 0.3324, 0.5844], ["Ga", 0.1664, 0.6662, 0.5441], ["Ga", 0.3315, 0.9982, 0.5451], ["Ga", 0.1657, 0.1665, 0.5432], ["Ga", 0.3307, 0.4998, 0.5438], ["Ga", 0.4997, 0.8332, 0.5444], ["Ga", 0.4993, 0.3314, 0.5428], ["Ga", 0.6678, 0.6688, 0.544], ["Ga", 0.8328, 0.9981, 0.5431], ["Ga", 0.6642, 0.1668, 0.5431], ["Ga", 0.8308, 0.5, 0.5446], ["Ga", 0.9998, 0.8323, 0.5444], ["Ga", 0.0006, 0.3341, 0.5428], ["N", 0.0, 0.5, 0.5303], ["N", 0.1667, 0.8333, 0.5303], ["N", 0.0, 0.0, 0.5303], ["N", 0.1667, 0.3333, 0.5303], ["N", 0.3333, 0.6667, 0.5303], ["N", 0.3333, 0.1667, 0.5303], ["N", 0.5, 0.5, 0.5303], ["N", 0.6667, 0.8333, 0.5303], ["N", 0.5, 0.0, 0.5303], ["N", 0.6667, 0.3333, 0.5303], ["N", 0.8333, 0.6667, 0.5303], ["N", 0.8333, 0.1667, 0.5303], ["Ga", 0.0, 0.5, 0.4885], ["Ga", 0.1667, 0.8333, 0.4885], ["Ga", 0.0, 0.0, 0.4885], ["Ga", 0.1667, 0.3333, 0.4885], ["Ga", 0.3333, 0.6667, 0.4885], ["Ga", 0.3333, 0.1667, 0.4885], ["Ga", 0.5, 0.5, 0.4885], ["Ga", 0.6667, 0.8333, 0.4885], ["Ga", 0.5, 0.0, 0.4885], ["Ga", 0.6667, 0.3333, 0.4885], ["Ga", 0.8333, 0.6667, 0.4885], ["Ga", 0.8333, 0.1667, 0.4885], ["N", 0.1667, 0.6667, 0.4748], ["N", 0.3333, 1.0, 0.4748], ["N", 0.1667, 0.1667, 0.4748], ["N", 0.3333, 0.5, 0.4748], ["N", 0.5, 0.8333, 0.4748], ["N", 0.5, 0.3333, 0.4748], ["N", 0.6667, 0.6667, 0.4748], ["N", 0.8333, 1.0, 0.4748], ["N", 0.6667, 0.1667, 0.4748], ["N", 0.8333, 0.5, 0.4748], ["N", 0.0, 0.8333, 0.4748], ["N", 1.0, 0.3333, 0.4748], ["Ga", 0.1667, 0.6667, 0.433], ["Ga", 0.3333, 1.0, 0.433], ["Ga", 0.1667, 0.1667, 0.433], ["Ga", 0.3333, 0.5, 0.433], ["Ga", 0.5, 0.8333, 0.433], ["Ga", 0.5, 0.3333, 0.433], ["Ga", 0.6667, 0.6667, 0.433], ["Ga", 0.8333, 1.0, 0.433], ["Ga", 0.6667, 0.1667, 0.433], ["Ga", 0.8333, 0.5, 0.433], ["Ga", 0.0, 0.8333, 0.433], ["Ga", 1.0, 0.3333, 0.433], ["N", 0.0, 0.5, 0.4193], ["N", 0.1667, 0.8333, 0.4193], ["N", 0.0, 0.0, 0.4193], ["N", 0.1667, 0.3333, 0.4193], ["N", 0.3333, 0.6667, 0.4193], ["N", 0.3333, 0.1667, 0.4193], ["N", 0.5, 0.5, 0.4193], ["N", 0.6667, 0.8333, 0.4193], ["N", 0.5, 0.0, 0.4193], ["N", 0.6667, 0.3333, 0.4193], ["N", 0.8333, 0.6667, 0.4193], ["N", 0.8333, 0.1667, 0.4193], ["Ga", 0.0, 0.5, 0.3775], ["Ga", 0.1667, 0.8333, 0.3775], ["Ga", 0.0, 0.0, 0.3775], ["Ga", 0.1667, 0.3333, 0.3775], ["Ga", 0.3333, 0.6667, 0.3775], ["Ga", 0.3333, 0.1667, 0.3775], ["Ga", 0.5, 0.5, 0.3775], ["Ga", 0.6667, 0.8333, 0.3775], ["Ga", 0.5, 0.0, 0.3775], ["Ga", 0.6667, 0.3333, 0.3775], ["Ga", 0.8333, 0.6667, 0.3775], ["Ga", 0.8333, 0.1667, 0.3775], ["N", 0.1667, 0.6667, 0.3638], ["N", 0.3333, 1.0, 0.3638], ["N", 0.1667, 0.1667, 0.3638], ["N", 0.3333, 0.5, 0.3638], ["N", 0.5, 0.8333, 0.3638], ["N", 0.5, 0.3333, 0.3638], ["N", 0.6667, 0.6667, 0.3638], ["N", 0.8333, 1.0, 0.3638], ["N", 0.6667, 0.1667, 0.3638], ["N", 0.8333, 0.5, 0.3638], ["N", 0.0, 0.8333, 0.3638], ["N", 1.0, 0.3333, 0.3638], ["H", 0.3333, 1.0, 0.342], ["H", 0.1667, 0.1667, 0.342], ["H", 0.3333, 0.5, 0.342], ["H", 0.5, 0.8333, 0.342], ["H", 0.6667, 0.6667, 0.342], ["H", 0.6667, 0.1667, 0.342], ["H", 0.8333, 0.5, 0.342], ["H", 0.0, 0.8333, 0.342], ["H", 1.0, 0.3333, 0.342], ["Ga", 0.0052, 0.498, 0.0047], ["Ga", 0.1725, 0.8364, 0.0003], ["Ga", 0.9916, 0.9901, 0.9987], ["Ga", 0.1672, 0.3305, 0.0007], ["Ga", 0.3369, 0.6726, 0.9984], ["Ga", 0.3324, 0.1653, 0.9983], ["Ga", 0.5016, 0.4993, 0.0019], ["Ga", 0.6648, 0.8305, 0.9958], ["Ga", 0.5061, 0.0014, 0.002], ["Ga", 0.6699, 0.3309, 0.0001], ["Ga", 0.8414, 0.6607, 0.0009], ["Ga", 0.8365, 0.1636, 0.0021], ["N", 0.1715, 0.6699, 0.0139], ["N", 0.3379, 0.0036, 0.0134], ["N", 0.1608, 0.1593, 0.0124], ["N", 0.333, 0.5009, 0.013], ["N", 0.5045, 0.831, 0.0143], ["N", 0.5014, 0.3316, 0.0132], ["N", 0.6732, 0.6671, 0.0114], ["N", 0.8275, 0.99, 0.0131], ["N", 0.6722, 0.1685, 0.0147], ["N", 0.8351, 0.4957, 0.0153], ["N", 0.0024, 0.8311, 0.0144], ["N", 0.0045, 0.3304, 0.0163], ["Ga", 0.1686, 0.6683, 0.0556], ["Ga", 0.3339, 0.0009, 0.0552], ["Ga", 0.1654, 0.1651, 0.0548], ["Ga", 0.3325, 0.5006, 0.0552], ["Ga", 0.5013, 0.8326, 0.0553], ["Ga", 0.5001, 0.3325, 0.0552], ["Ga", 0.6683, 0.6684, 0.0546], ["Ga", 0.832, 0.9974, 0.0549], ["Ga", 0.6677, 0.1673, 0.0559], ["Ga", 0.8328, 0.4994, 0.0563], ["Ga", 0.0006, 0.8334, 0.0555], ["Ga", 0.0007, 0.3323, 0.0568], ["N", 0.0, 0.5, 0.0692], ["N", 0.1667, 0.8333, 0.0692], ["N", 0.0, 0.0, 0.0692], ["N", 0.1667, 0.3333, 0.0692], ["N", 0.3333, 0.6667, 0.0692], ["N", 0.3333, 0.1667, 0.0692], ["N", 0.5, 0.5, 0.0692], ["N", 0.6667, 0.8333, 0.0692], ["N", 0.5, 0.0, 0.0692], ["N", 0.6667, 0.3333, 0.0692], ["N", 0.8333, 0.6667, 0.0692], ["N", 0.8333, 0.1667, 0.0692], ["Ga", 0.0, 0.5, 0.111], ["Ga", 0.1667, 0.8333, 0.111], ["Ga", 0.0, 0.0, 0.111], ["Ga", 0.1667, 0.3333, 0.111], ["Ga", 0.3333, 0.6667, 0.111], ["Ga", 0.3333, 0.1667, 0.111], ["Ga", 0.5, 0.5, 0.111], ["Ga", 0.6667, 0.8333, 0.111], ["Ga", 0.5, 0.0, 0.111], ["Ga", 0.6667, 0.3333, 0.111], ["Ga", 0.8333, 0.6667, 0.111], ["Ga", 0.8333, 0.1667, 0.111], ["N", 0.1667, 0.6667, 0.1247], ["N", 0.3333, 1.0, 0.1247], ["N", 0.1667, 0.1667, 0.1247], ["N", 0.3333, 0.5, 0.1247], ["N", 0.5, 0.8333, 0.1247], ["N", 0.5, 0.3333, 0.1247], ["N", 0.6667, 0.6667, 0.1247], ["N", 0.8333, 1.0, 0.1247], ["N", 0.6667, 0.1667, 0.1247], ["N", 0.8333, 0.5, 0.1247], ["N", 0.0, 0.8333, 0.1247], ["N", 1.0, 0.3333, 0.1247], ["Ga", 0.1667, 0.6667, 0.1665], ["Ga", 0.3333, 1.0, 0.1665], ["Ga", 0.1667, 0.1667, 0.1665], ["Ga", 0.3333, 0.5, 0.1665], ["Ga", 0.5, 0.8333, 0.1665], ["Ga", 0.5, 0.3333, 0.1665], ["Ga", 0.6667, 0.6667, 0.1665], ["Ga", 0.8333, 1.0, 0.1665], ["Ga", 0.6667, 0.1667, 0.1665], ["Ga", 0.8333, 0.5, 0.1665], ["Ga", 0.0, 0.8333, 0.1665], ["Ga", 1.0, 0.3333, 0.1665], ["N", 0.0, 0.5, 0.1801], ["N", 0.1667, 0.8333, 0.1801], ["N", 0.0, 0.0, 0.1801], ["N", 0.1667, 0.3333, 0.1801], ["N", 0.3333, 0.6667, 0.1801], ["N", 0.3333, 0.1667, 0.1801], ["N", 0.5, 0.5, 0.1801], ["N", 0.6667, 0.8333, 0.1801], ["N", 0.5, 0.0, 0.1801], ["N", 0.6667, 0.3333, 0.1801], ["N", 0.8333, 0.6667, 0.1801], ["N", 0.8333, 0.1667, 0.1801], ["Ga", 0.0, 0.5, 0.222], ["Ga", 0.1667, 0.8333, 0.222], ["Ga", 0.0, 0.0, 0.222], ["Ga", 0.1667, 0.3333, 0.222], ["Ga", 0.3333, 0.6667, 0.222], ["Ga", 0.3333, 0.1667, 0.222], ["Ga", 0.5, 0.5, 0.222], ["Ga", 0.6667, 0.8333, 0.222], ["Ga", 0.5, 0.0, 0.222], ["Ga", 0.6667, 0.3333, 0.222], ["Ga", 0.8333, 0.6667, 0.222], ["Ga", 0.8333, 0.1667, 0.222], ["N", 0.1667, 0.6667, 0.2356], ["N", 0.3333, 1.0, 0.2356], ["N", 0.1667, 0.1667, 0.2356], ["N", 0.3333, 0.5, 0.2356], ["N", 0.5, 0.8333, 0.2356], ["N", 0.5, 0.3333, 0.2356], ["N", 0.6667, 0.6667, 0.2356], ["N", 0.8333, 1.0, 0.2356], ["N", 0.6667, 0.1667, 0.2356], ["N", 0.8333, 0.5, 0.2356], ["N", 0.0, 0.8333, 0.2356], ["N", 1.0, 0.3333, 0.2356], ["H", 0.3333, 1.0, 0.2574], ["H", 0.1667, 0.1667, 0.2574], ["H", 0.3333, 0.5, 0.2574], ["H", 0.5, 0.8333, 0.2574], ["H", 0.6667, 0.6667, 0.2574], ["H", 0.6667, 0.1667, 0.2574], ["H", 0.8333, 0.5, 0.2574], ["H", 0.0, 0.8333, 0.2574], ["H", 1.0, 0.3333, 0.2574], ["Si", 0.0178, 0.5964, 0.6577], ["N", 0.0689, 0.4242, 0.7611], ["O", 0.5371, 0.0044, 0.9642], ["O", 0.2409, 0.7833, 0.8838], ["Si", 0.5287, 0.5325, 0.6944], ["O", 0.5353, 0.899, 0.8523], ["O", 0.3417, 0.7251, 0.8153], ["O", 0.5345, 0.1635, 0.874], ["O", 0.4264, 0.5718, 0.9148], ["O", 0.328, 0.3633, 0.8387], ["O", 0.6847, 0.6453, 0.9236], ["Hf", 0.3182, 0.6773, 0.6798], ["N", 0.1716, 0.0987, 0.8584], ["N", 0.9535, 0.3833, 0.8263], ["Si", 0.0081, 0.8094, 0.9499], ["O", 0.7928, 0.2318, 0.8699], ["Hf", 0.1455, 0.8133, 0.7485], ["O", 0.6937, 0.6313, 0.6913], ["Si", 0.4549, 0.2644, 0.6565], ["O", 0.6199, 0.1797, 0.8236], ["O", 0.3884, 0.8773, 0.689], ["O", 0.1807, 0.8073, 0.7885], ["O", 0.4778, 0.0486, 0.7802], ["Hf", 0.8877, 0.3374, 0.7849], ["O", 0.4916, 0.4647, 0.7255], ["Hf", 0.3389, 0.3461, 0.9358], ["N", 0.7534, 0.104, 0.6799], ["O", 0.4181, 0.1338, 0.6773], ["O", 0.5994, 0.5493, 0.775], ["O", 0.6995, 0.3478, 0.9616], ["Si", 0.8377, 0.7053, 0.6736], ["O", 0.6669, 0.0483, 0.7394], ["Hf", 0.0485, 0.0073, 0.7157], ["O", 0.7794, 0.6889, 0.8262], ["Si", 0.5488, 0.6453, 0.9388], ["Si", 0.0712, 0.3159, 0.7347], ["O", 0.3675, 0.5572, 0.762], ["O", 0.9318, 0.2553, 0.7125], ["O", 0.857, 0.1468, 0.7855], ["Si", 0.1929, 0.168, 0.7683], ["O", 0.1658, 0.015, 0.7553], ["O", 0.9352, 0.8535, 0.6887], ["O", 0.9477, 0.7086, 0.75], ["Si", 0.6752, 0.2581, 0.855], ["O", 0.352, 0.3038, 0.7663], ["O", 0.7688, 0.8161, 0.8759], ["Si", 0.1555, 0.6319, 0.8686], ["O", 0.9923, 0.0715, 0.9043], ["O", 0.605, 0.8613, 0.7986], ["O", 0.1043, 0.2867, 0.6417], ["Si", 0.1446, 0.1578, 0.6506], ["O", 0.9333, 0.3332, 0.923], ["Hf", 0.8559, 0.4549, 0.9381], ["O", 0.4842, 0.5154, 0.9622], ["O", 0.6048, 0.5467, 0.8715], ["Si", 0.6905, 0.6949, 0.8521], ["O", 0.8193, 0.1673, 0.6323], ["Si", 0.229, 0.5495, 0.7473], ["Si", 0.6807, 0.0255, 0.6486], ["Hf", 0.7598, 0.9606, 0.7713], ["O", 0.9764, 0.8084, 0.9162], ["O", 0.456, 0.6264, 0.6899], ["O", 0.9013, 0.1712, 0.9659], ["O", 0.1022, 0.5373, 0.6769], ["Si", 0.9197, 0.5177, 0.8302], ["O", 0.8768, 0.5313, 0.7972], ["Si", 0.3707, 0.0073, 0.6995], ["O", 0.0394, 0.2537, 0.8641], ["O", 0.9434, 0.9098, 0.9609], ["O", 0.809, 0.6975, 0.6395], ["O", 0.1608, 0.8575, 0.9615], ["Si", 0.6459, 0.5065, 0.9027], ["O", 0.8534, 0.8575, 0.7773], ["Si", 0.5782, 0.1275, 0.7526], ["O", 0.6824, 0.8867, 0.6388], ["Si", 0.9553, 0.3337, 0.8608], ["O", 0.152, 0.159, 0.8015], ["O", 0.781, 0.4921, 0.9031], ["O", 0.8379, 0.9833, 0.7256], ["O", 0.3863, 0.1851, 0.8162], ["O", 0.3222, 0.2023, 0.9608], ["O", 0.8996, 0.6475, 0.9619], ["Hf", 0.3748, 0.4882, 0.8708], ["O", 0.5935, 0.3071, 0.6377], ["Hf", 0.8005, 0.6611, 0.7833], ["O", 0.3605, 0.7237, 0.9603], ["O", 0.2375, 0.3107, 0.8975], ["Hf", 0.4345, 0.9503, 0.879], ["N", 0.3056, 0.2097, 0.6367], ["O", 0.4941, 0.899, 0.9139], ["O", 0.9092, 0.6061, 0.6787], ["Si", 0.5038, 0.7932, 0.8258], ["O", 0.024, 0.0187, 0.636], ["N", 0.0868, 0.667, 0.8383], ["Si", 0.7872, 0.0879, 0.7135], ["O", 0.2685, 0.5789, 0.8646], ["O", 0.4749, 0.4031, 0.6724], ["Hf", 0.9459, 0.2937, 0.6641], ["Si", 0.4974, 0.8634, 0.9472], ["O", 0.7623, 0.431, 0.8475], ["O", 0.5369, 0.6755, 0.8409], ["Si", 0.4573, 0.0915, 0.8127], ["Si", 0.2532, 0.1953, 0.8301], ["O", 0.4661, 0.0901, 0.7274], ["O", 0.2038, 0.4492, 0.7179], ["N", 0.0902, 0.1824, 0.7434], ["N", 0.6294, 0.8143, 0.9517], ["O", 0.1643, 0.3472, 0.9581], ["Si", 0.0049, 0.32, 0.9515], ["O", 0.9387, 0.4476, 0.638], ["O", 0.5048, 0.3742, 0.9131], ["O", 0.2039, 0.9336, 0.7089], ["O", 0.3441, 0.9459, 0.831], ["O", 0.0119, 0.4637, 0.9663], ["Si", 0.451, 0.4677, 0.7583], ["Si", 0.2308, 0.7829, 0.8185], ["O", 0.336, 0.6708, 0.6394], ["O", 0.1266, 0.1496, 0.6849], ["O", 0.1024, 0.7316, 0.6379], ["O", 0.018, 0.4859, 0.8789], ["Si", 0.1064, 0.169, 0.8798], ["Hf", 0.8499, 0.8847, 0.9147], ["O", 0.5398, 0.0183, 0.6376], ["O", 0.2397, 0.6945, 0.7372], ["O", 0.705, 0.2781, 0.7609]]}, "structure_after_r2scan": {"lattice_angstrom": [[9.567, 5.524, 0.0], [-9.567, 5.524, 0.0], [0.0, 0.0, 46.806]], "sites_fractional": [["Ga", 0.9907, 0.4961, 0.5976], ["Ga", 0.1564, 0.8212, 0.6017], ["Ga", 0.9973, 0.999, 0.5984], ["Ga", 0.1592, 0.3294, 0.5991], ["Ga", 0.3319, 0.6701, 0.6018], ["Ga", 0.3245, 0.1673, 0.5993], ["Ga", 0.4953, 0.4967, 0.5941], ["Ga", 0.6649, 0.8394, 0.6019], ["Ga", 0.5005, 0.0025, 0.6005], ["Ga", 0.6573, 0.3313, 0.6003], ["Ga", 0.8296, 0.6723, 0.6022], ["Ga", 0.8304, 0.1674, 0.5938], ["N", 0.1626, 0.6608, 0.5858], ["N", 0.3264, 0.9955, 0.5887], ["N", 0.1612, 0.1681, 0.5839], ["N", 0.3275, 0.4988, 0.5874], ["N", 0.4969, 0.8337, 0.5863], ["N", 0.4938, 0.3311, 0.584], ["N", 0.6611, 0.6691, 0.5872], ["N", 0.831, 0.9981, 0.5845], ["N", 0.6625, 0.1706, 0.5843], ["N", 0.825, 0.5021, 0.5871], ["N", 0.9976, 0.8313, 0.5861], ["N", 0.9994, 0.3359, 0.5843], ["Ga", 0.1669, 0.6666, 0.5443], ["Ga", 0.332, 0.9985, 0.5454], ["Ga", 0.166, 0.1669, 0.5433], ["Ga", 0.3312, 0.5002, 0.5441], ["Ga", 0.5, 0.8336, 0.5448], ["Ga", 0.4995, 0.3319, 0.543], ["Ga", 0.6678, 0.669, 0.5444], ["Ga", 0.8332, 0.9985, 0.5435], ["Ga", 0.6647, 0.1671, 0.5434], ["Ga", 0.8313, 0.5005, 0.5448], ["Ga", 0.0003, 0.8329, 0.5446], ["Ga", 0.0009, 0.3344, 0.543], ["N", 0.0, 0.5, 0.5303], ["N", 0.1667, 0.8333, 0.5303], ["N", 0.0, 0.0, 0.5303], ["N", 0.1667, 0.3333, 0.5303], ["N", 0.3333, 0.6667, 0.5303], ["N", 0.3333, 0.1667, 0.5303], ["N", 0.5, 0.5, 0.5303], ["N", 0.6667, 0.8333, 0.5303], ["N", 0.5, 0.0, 0.5303], ["N", 0.6667, 0.3333, 0.5303], ["N", 0.8333, 0.6667, 0.5303], ["N", 0.8333, 0.1667, 0.5303], ["Ga", 0.0, 0.5, 0.4885], ["Ga", 0.1667, 0.8333, 0.4885], ["Ga", 0.0, 0.0, 0.4885], ["Ga", 0.1667, 0.3333, 0.4885], ["Ga", 0.3333, 0.6667, 0.4885], ["Ga", 0.3333, 0.1667, 0.4885], ["Ga", 0.5, 0.5, 0.4885], ["Ga", 0.6667, 0.8333, 0.4885], ["Ga", 0.5, 0.0, 0.4885], ["Ga", 0.6667, 0.3333, 0.4885], ["Ga", 0.8333, 0.6667, 0.4885], ["Ga", 0.8333, 0.1667, 0.4885], ["N", 0.1667, 0.6667, 0.4748], ["N", 0.3333, 1.0, 0.4748], ["N", 0.1667, 0.1667, 0.4748], ["N", 0.3333, 0.5, 0.4748], ["N", 0.5, 0.8333, 0.4748], ["N", 0.5, 0.3333, 0.4748], ["N", 0.6667, 0.6667, 0.4748], ["N", 0.8333, 1.0, 0.4748], ["N", 0.6667, 0.1667, 0.4748], ["N", 0.8333, 0.5, 0.4748], ["N", 0.0, 0.8333, 0.4748], ["N", 1.0, 0.3333, 0.4748], ["Ga", 0.1667, 0.6667, 0.433], ["Ga", 0.3333, 1.0, 0.433], ["Ga", 0.1667, 0.1667, 0.433], ["Ga", 0.3333, 0.5, 0.433], ["Ga", 0.5, 0.8333, 0.433], ["Ga", 0.5, 0.3333, 0.433], ["Ga", 0.6667, 0.6667, 0.433], ["Ga", 0.8333, 1.0, 0.433], ["Ga", 0.6667, 0.1667, 0.433], ["Ga", 0.8333, 0.5, 0.433], ["Ga", 0.0, 0.8333, 0.433], ["Ga", 1.0, 0.3333, 0.433], ["N", 0.0, 0.5, 0.4193], ["N", 0.1667, 0.8333, 0.4193], ["N", 0.0, 0.0, 0.4193], ["N", 0.1667, 0.3333, 0.4193], ["N", 0.3333, 0.6667, 0.4193], ["N", 0.3333, 0.1667, 0.4193], ["N", 0.5, 0.5, 0.4193], ["N", 0.6667, 0.8333, 0.4193], ["N", 0.5, 0.0, 0.4193], ["N", 0.6667, 0.3333, 0.4193], ["N", 0.8333, 0.6667, 0.4193], ["N", 0.8333, 0.1667, 0.4193], ["Ga", 0.0, 0.5, 0.3775], ["Ga", 0.1667, 0.8333, 0.3775], ["Ga", 0.0, 0.0, 0.3775], ["Ga", 0.1667, 0.3333, 0.3775], ["Ga", 0.3333, 0.6667, 0.3775], ["Ga", 0.3333, 0.1667, 0.3775], ["Ga", 0.5, 0.5, 0.3775], ["Ga", 0.6667, 0.8333, 0.3775], ["Ga", 0.5, 0.0, 0.3775], ["Ga", 0.6667, 0.3333, 0.3775], ["Ga", 0.8333, 0.6667, 0.3775], ["Ga", 0.8333, 0.1667, 0.3775], ["N", 0.1667, 0.6667, 0.3638], ["N", 0.3333, 1.0, 0.3638], ["N", 0.1667, 0.1667, 0.3638], ["N", 0.3333, 0.5, 0.3638], ["N", 0.5, 0.8333, 0.3638], ["N", 0.5, 0.3333, 0.3638], ["N", 0.6667, 0.6667, 0.3638], ["N", 0.8333, 1.0, 0.3638], ["N", 0.6667, 0.1667, 0.3638], ["N", 0.8333, 0.5, 0.3638], ["N", 0.0, 0.8333, 0.3638], ["N", 1.0, 0.3333, 0.3638], ["H", 0.3333, 1.0, 0.342], ["H", 0.1667, 0.1667, 0.342], ["H", 0.3333, 0.5, 0.342], ["H", 0.5, 0.8333, 0.342], ["H", 0.6667, 0.6667, 0.342], ["H", 0.6667, 0.1667, 0.342], ["H", 0.8333, 0.5, 0.342], ["H", 0.0, 0.8333, 0.342], ["H", 1.0, 0.3333, 0.342], ["Ga", 0.0075, 0.4995, 0.0045], ["Ga", 0.1753, 0.8385, 0.0005], ["Ga", 0.9941, 0.992, 0.9985], ["Ga", 0.1702, 0.3326, 0.0003], ["Ga", 0.3391, 0.6753, 0.9981], ["Ga", 0.3355, 0.1678, 0.9979], ["Ga", 0.5049, 0.5018, 0.0016], ["Ga", 0.6663, 0.8317, 0.996], ["Ga", 0.5085, 0.0031, 0.0019], ["Ga", 0.6726, 0.3327, 0.9997], ["Ga", 0.8447, 0.663, 0.0008], ["Ga", 0.8395, 0.1655, 0.0018], ["N", 0.1736, 0.6714, 0.0139], ["N", 0.3406, 0.006, 0.0134], ["N", 0.1637, 0.1616, 0.0121], ["N", 0.336, 0.5032, 0.0127], ["N", 0.5062, 0.8326, 0.0145], ["N", 0.5044, 0.3339, 0.013], ["N", 0.6763, 0.6691, 0.0117], ["N", 0.8302, 0.992, 0.013], ["N", 0.6753, 0.1705, 0.0146], ["N", 0.8379, 0.4977, 0.0151], ["N", 0.0048, 0.8334, 0.0144], ["N", 0.0075, 0.3323, 0.0162], ["Ga", 0.1689, 0.6685, 0.0556], ["Ga", 0.3343, 0.0013, 0.0551], ["Ga", 0.1657, 0.1654, 0.0546], ["Ga", 0.3328, 0.5009, 0.0549], ["Ga", 0.5013, 0.8328, 0.0553], ["Ga", 0.5004, 0.3327, 0.055], ["Ga", 0.6687, 0.6686, 0.0546], ["Ga", 0.8322, 0.9977, 0.0548], ["Ga", 0.668, 0.1676, 0.0557], ["Ga", 0.833, 0.4996, 0.0562], ["Ga", 0.0007, 0.8337, 0.0555], ["Ga", 0.001, 0.3326, 0.0567], ["N", 0.0, 0.5, 0.0692], ["N", 0.1667, 0.8333, 0.0692], ["N", 0.0, 0.0, 0.0692], ["N", 0.1667, 0.3333, 0.0692], ["N", 0.3333, 0.6667, 0.0692], ["N", 0.3333, 0.1667, 0.0692], ["N", 0.5, 0.5, 0.0692], ["N", 0.6667, 0.8333, 0.0692], ["N", 0.5, 0.0, 0.0692], ["N", 0.6667, 0.3333, 0.0692], ["N", 0.8333, 0.6667, 0.0692], ["N", 0.8333, 0.1667, 0.0692], ["Ga", 0.0, 0.5, 0.111], ["Ga", 0.1667, 0.8333, 0.111], ["Ga", 0.0, 0.0, 0.111], ["Ga", 0.1667, 0.3333, 0.111], ["Ga", 0.3333, 0.6667, 0.111], ["Ga", 0.3333, 0.1667, 0.111], ["Ga", 0.5, 0.5, 0.111], ["Ga", 0.6667, 0.8333, 0.111], ["Ga", 0.5, 0.0, 0.111], ["Ga", 0.6667, 0.3333, 0.111], ["Ga", 0.8333, 0.6667, 0.111], ["Ga", 0.8333, 0.1667, 0.111], ["N", 0.1667, 0.6667, 0.1247], ["N", 0.3333, 1.0, 0.1247], ["N", 0.1667, 0.1667, 0.1247], ["N", 0.3333, 0.5, 0.1247], ["N", 0.5, 0.8333, 0.1247], ["N", 0.5, 0.3333, 0.1247], ["N", 0.6667, 0.6667, 0.1247], ["N", 0.8333, 1.0, 0.1247], ["N", 0.6667, 0.1667, 0.1247], ["N", 0.8333, 0.5, 0.1247], ["N", 0.0, 0.8333, 0.1247], ["N", 1.0, 0.3333, 0.1247], ["Ga", 0.1667, 0.6667, 0.1665], ["Ga", 0.3333, 1.0, 0.1665], ["Ga", 0.1667, 0.1667, 0.1665], ["Ga", 0.3333, 0.5, 0.1665], ["Ga", 0.5, 0.8333, 0.1665], ["Ga", 0.5, 0.3333, 0.1665], ["Ga", 0.6667, 0.6667, 0.1665], ["Ga", 0.8333, 1.0, 0.1665], ["Ga", 0.6667, 0.1667, 0.1665], ["Ga", 0.8333, 0.5, 0.1665], ["Ga", 0.0, 0.8333, 0.1665], ["Ga", 1.0, 0.3333, 0.1665], ["N", 0.0, 0.5, 0.1801], ["N", 0.1667, 0.8333, 0.1801], ["N", 0.0, 0.0, 0.1801], ["N", 0.1667, 0.3333, 0.1801], ["N", 0.3333, 0.6667, 0.1801], ["N", 0.3333, 0.1667, 0.1801], ["N", 0.5, 0.5, 0.1801], ["N", 0.6667, 0.8333, 0.1801], ["N", 0.5, 0.0, 0.1801], ["N", 0.6667, 0.3333, 0.1801], ["N", 0.8333, 0.6667, 0.1801], ["N", 0.8333, 0.1667, 0.1801], ["Ga", 0.0, 0.5, 0.222], ["Ga", 0.1667, 0.8333, 0.222], ["Ga", 0.0, 0.0, 0.222], ["Ga", 0.1667, 0.3333, 0.222], ["Ga", 0.3333, 0.6667, 0.222], ["Ga", 0.3333, 0.1667, 0.222], ["Ga", 0.5, 0.5, 0.222], ["Ga", 0.6667, 0.8333, 0.222], ["Ga", 0.5, 0.0, 0.222], ["Ga", 0.6667, 0.3333, 0.222], ["Ga", 0.8333, 0.6667, 0.222], ["Ga", 0.8333, 0.1667, 0.222], ["N", 0.1667, 0.6667, 0.2356], ["N", 0.3333, 1.0, 0.2356], ["N", 0.1667, 0.1667, 0.2356], ["N", 0.3333, 0.5, 0.2356], ["N", 0.5, 0.8333, 0.2356], ["N", 0.5, 0.3333, 0.2356], ["N", 0.6667, 0.6667, 0.2356], ["N", 0.8333, 1.0, 0.2356], ["N", 0.6667, 0.1667, 0.2356], ["N", 0.8333, 0.5, 0.2356], ["N", 0.0, 0.8333, 0.2356], ["N", 1.0, 0.3333, 0.2356], ["H", 0.3333, 1.0, 0.2574], ["H", 0.1667, 0.1667, 0.2574], ["H", 0.3333, 0.5, 0.2574], ["H", 0.5, 0.8333, 0.2574], ["H", 0.6667, 0.6667, 0.2574], ["H", 0.6667, 0.1667, 0.2574], ["H", 0.8333, 0.5, 0.2574], ["H", 0.0, 0.8333, 0.2574], ["H", 1.0, 0.3333, 0.2574], ["Si", 0.0263, 0.6063, 0.6577], ["N", 0.0914, 0.444, 0.7595], ["O", 0.5415, 0.0089, 0.9643], ["O", 0.2601, 0.7911, 0.8834], ["Si", 0.5433, 0.5544, 0.6932], ["O", 0.5547, 0.9101, 0.8534], ["O", 0.3658, 0.7405, 0.8152], ["O", 0.5568, 0.1781, 0.8742], ["O", 0.439, 0.5806, 0.9146], ["O", 0.3511, 0.3744, 0.8385], ["O", 0.6979, 0.6571, 0.9232], ["Hf", 0.3265, 0.6908, 0.6812], ["N", 0.1904, 0.1073, 0.8572], ["N", 0.9743, 0.3969, 0.8252], ["Si", 0.0156, 0.8127, 0.9497], ["O", 0.8135, 0.2414, 0.8685], ["Hf", 0.1717, 0.8355, 0.7482], ["O", 0.7086, 0.6537, 0.6909], ["Si", 0.4684, 0.2852, 0.6564], ["O", 0.6378, 0.1914, 0.8234], ["O", 0.4021, 0.8955, 0.6872], ["O", 0.2049, 0.817, 0.7877], ["O", 0.4978, 0.0589, 0.7801], ["Hf", 0.9106, 0.3548, 0.7837], ["O", 0.5047, 0.4785, 0.7236], ["Hf", 0.3499, 0.3528, 0.9352], ["N", 0.7668, 0.115, 0.6806], ["O", 0.4403, 0.162, 0.6787], ["O", 0.6256, 0.5732, 0.7722], ["O", 0.7076, 0.3521, 0.9614], ["Si", 0.8526, 0.7236, 0.6732], ["O", 0.6856, 0.0579, 0.7399], ["Hf", 0.0687, 0.0233, 0.7158], ["O", 0.7984, 0.6965, 0.8255], ["Si", 0.5601, 0.6524, 0.9388], ["Si", 0.0936, 0.3343, 0.7334], ["O", 0.3905, 0.5783, 0.7604], ["O", 0.9501, 0.268, 0.7122], ["O", 0.8838, 0.1663, 0.7841], ["Si", 0.2184, 0.1897, 0.7678], ["O", 0.1907, 0.0349, 0.7555], ["O", 0.9548, 0.8706, 0.6882], ["O", 0.9745, 0.7324, 0.7493], ["Si", 0.6959, 0.2701, 0.8546], ["O", 0.3779, 0.3263, 0.7663], ["O", 0.788, 0.8257, 0.8747], ["Si", 0.1753, 0.6405, 0.868], ["O", 0.0123, 0.0802, 0.9033], ["O", 0.6316, 0.8825, 0.7998], ["O", 0.1139, 0.2975, 0.6409], ["Si", 0.1548, 0.1695, 0.6504], ["O", 0.9404, 0.336, 0.9227], ["Hf", 0.8642, 0.4582, 0.9379], ["O", 0.4951, 0.5203, 0.9619], ["O", 0.6231, 0.5571, 0.871], ["Si", 0.7089, 0.7037, 0.8511], ["O", 0.8296, 0.1779, 0.6329], ["Si", 0.2511, 0.5687, 0.746], ["Si", 0.691, 0.037, 0.6493], ["Hf", 0.7839, 0.9774, 0.772], ["O", 0.9904, 0.8135, 0.9158], ["O", 0.474, 0.6523, 0.6899], ["O", 0.9093, 0.1759, 0.966], ["O", 0.108, 0.5469, 0.6775], ["Si", 0.9399, 0.5305, 0.8294], ["O", 0.8983, 0.5464, 0.7963], ["Si", 0.3899, 0.0272, 0.6989], ["O", 0.0578, 0.262, 0.8626], ["O", 0.9504, 0.9132, 0.9604], ["O", 0.8224, 0.7163, 0.6391], ["O", 0.1677, 0.8619, 0.9618], ["Si", 0.6609, 0.5177, 0.9026], ["O", 0.8795, 0.8767, 0.7783], ["Si", 0.5977, 0.1384, 0.7526], ["O", 0.6896, 0.8968, 0.6393], ["Si", 0.9758, 0.3444, 0.8595], ["O", 0.1735, 0.1792, 0.8008], ["O", 0.7959, 0.5033, 0.9032], ["O", 0.8605, 0.9981, 0.7259], ["O", 0.4028, 0.1939, 0.8147], ["O", 0.3302, 0.2084, 0.9604], ["O", 0.9066, 0.6511, 0.962], ["Hf", 0.394, 0.4983, 0.8702], ["O", 0.6061, 0.3261, 0.6374], ["Hf", 0.8246, 0.6789, 0.7824], ["O", 0.3621, 0.7302, 0.9603], ["O", 0.2543, 0.3201, 0.8965], ["Hf", 0.4509, 0.9626, 0.879], ["N", 0.3164, 0.2206, 0.637], ["O", 0.5068, 0.9072, 0.914], ["O", 0.9161, 0.6174, 0.678], ["Si", 0.5267, 0.8088, 0.8263], ["O", 0.0348, 0.0297, 0.636], ["N", 0.1074, 0.6782, 0.8378], ["Si", 0.8056, 0.0994, 0.7139], ["O", 0.2883, 0.5884, 0.8633], ["O", 0.4873, 0.4295, 0.6698], ["Hf", 0.9585, 0.3055, 0.6644], ["Si", 0.5024, 0.8677, 0.9474], ["O", 0.7843, 0.4433, 0.8472], ["O", 0.5574, 0.6877, 0.8402], ["Si", 0.4762, 0.1026, 0.8125], ["Si", 0.2726, 0.2066, 0.8294], ["O", 0.4851, 0.0993, 0.7274], ["O", 0.225, 0.4686, 0.7162], ["N", 0.117, 0.2033, 0.7423], ["N", 0.6315, 0.8168, 0.9531], ["O", 0.1726, 0.3517, 0.9577], ["Si", 0.0128, 0.3235, 0.9511], ["O", 0.9497, 0.4579, 0.6378], ["O", 0.5194, 0.386, 0.913], ["O", 0.224, 0.9561, 0.7083], ["O", 0.3646, 0.9578, 0.8311], ["O", 0.0192, 0.4668, 0.9662], ["Si", 0.4736, 0.4883, 0.7568], ["Si", 0.2523, 0.7949, 0.8183], ["O", 0.3375, 0.675, 0.6403], ["O", 0.1356, 0.165, 0.6846], ["O", 0.112, 0.7431, 0.6384], ["O", 0.039, 0.4941, 0.8785], ["Si", 0.1255, 0.1779, 0.8784], ["Hf", 0.8682, 0.8941, 0.9132], ["O", 0.5517, 0.0331, 0.6379], ["O", 0.2625, 0.7128, 0.7342], ["O", 0.7247, 0.2899, 0.7602]]}, "definitions": "The barrier for holes is the channel's valence edge less the insulator's, and that for electrons is the insulator's conduction edge less the channel's. By our own rule, the glass's valence edge passes over one filled level for every 20 anions, which in oxides usually puts it 0.2 to 0.7 eV under the highest, and with nitrogen can put it further. Its conduction edge passes over up to as many empty levels that are spread over fewer than ten atoms.", "run_times": ["r²SCAN and HSE06 on the channel's crystal (4 atoms): 11 s on 16 vCPUs (Intel Xeon).", "melt, quench and vibrations of the glass with PET-MAD, 6 runs (116 atoms): 943 to 2,788 s each on 4 vCPUs (AMD EPYC, Intel Xeon).", "r²SCAN relaxation of the glass in the DFT code, 6 runs (116 atoms): 164 to 532 s each on 16 vCPUs (AMD EPYC, Intel Xeon).", "levels of the glass in the DFT code, once with HSE06 and twice with dielectric-dependent PBE0, 6 runs (116 atoms): 365 to 622 s each on 16 vCPUs (AMD EPYC, Intel Xeon).", "melt and quench of the insulator on the channel with PET-MAD, 10 runs (293 atoms): 816 to 1,824 s each on 16 vCPUs (AMD EPYC, Intel Xeon).", "r²SCAN relaxation of the stack in the DFT code, 10 runs (383 atoms): 462 to 1,471 s each on 16 vCPUs (Intel Xeon)."]}